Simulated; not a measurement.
{"formula": "Mg30SnVO32", "space_group": "P4/mmm", "property": "magnetic ground state among collinear orders", "method": {"name": "r²SCAN+U (U = 1 eV on V)", "program": "dft", "known_error": "On oxides and halides with a U in our tests, it told rightly whether a magnet has a net moment or is an antiferromagnet in 158 of 184, missed measured ordered moments by 0.3 μB on average, and gave an order to 10 of 11 that really have none. Its competing phases and elements may have used any of our builds. Put on one zero, their energies agreed within 0.13 meV per atom in nine of ten, but about one magnetic run in fifty ended in another state."}, "notes": ["The moments are spins alone, and a site's is that within a sphere whose radius is about 0.4 of its atom's shortest bond.", "The values with spin–orbit coupling rest on a further run, with no atom moved and the spins started along c. All the others leave it out.", "In our tests on oxides, the gap in r²SCAN with a U missed measured ones by 0.5 eV on average, and was about as often too wide as too narrow."], "caution": "Some of these results are doubtful; see the notes after them.", "structure": {"cell": {"a": 8.505, "c": 8.501}, "sites": [["Mg", "1a", 0, 0, 0], ["Mg", "1c", 0.5, 0.5, 0], ["Mg", "2e", 0, 0.5, 0.5], ["Mg", "2f", 0, 0.5, 0], ["Mg", "4j", 0.2505, 0.2505, 0], ["Mg", "4k", 0.2539, 0.2539, 0.5], ["Mg", "8s", 0.2544, 0, 0.2456], ["Mg", "8t", 0.25, 0.5, 0.2491], ["Sn", "1b", 0, 0, 0.5], ["V", "1d", 0.5, 0.5, 0.5], ["O", "2g", 0, 0, 0.2293], ["O", "2h", 0.5, 0.5, 0.2453], ["O", "4i", 0, 0.5, 0.246], ["O", "4l", 0.2533, 0, 0], ["O", "4m", 0.2703, 0, 0.5], ["O", "4n", 0.2507, 0.5, 0], ["O", "4o", 0.2484, 0.5, 0.5], ["O", "8r", 0.2499, 0.2499, 0.2504]], "relaxed_in": "r²SCAN+U (U = 1 eV on V)", "starting_structure": "a calculated one from the Materials Project"}, "values": {"magnetic_order": "ferromagnetic", "kind_of_order_is_decided_in_this_method": false, "net_moment_μB_per_formula_unit": 3.0, "magnetisation_T": 0.057, "site_moments_μB": {"V": 2.23}, "with_spin_orbit": {"sizes_of_spin_moments_μB": {"V": 2.23}, "net_spin_moment_μB_per_formula_unit": 3.0}, "without_it_on_the_same_k_points": {"sizes_of_spin_moments_μB": {"V": 2.23}, "net_spin_moment_μB_per_formula_unit": 3.0}}, "ground_state": {"method": "r²SCAN+U", "program": "dft", "energy_above_hull_meV_per_atom": 76}, "notes_on_the_results": {"notes": ["The magnetic order is undecided, since the lowest states are too close to rank with confidence. One of them has opposed spins and no net moment, and the values are for another. The spins lie 8.5 Å or more apart and hardly couple, so they would be paramagnetic at all but the lowest temperatures.", "This is the lowest state found from seven collinear starts. With the full k-points, and relaxed only where that promised a gain, the best other state, in which the share of V–V pairs that are opposed is all at 8.50 Å, lies within 0.1 meV per V of it. The gap depends on the order: in r²SCAN+U and on the same k-points, another state, with opposed spins and no net moment, has a gap that is 0.07 eV wider."]}}